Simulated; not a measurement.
{"formula": "Sc2Ga2Al", "space_group": "Fdd2", "property": "Bader charges", "method": {"name": "r²SCAN, with Bader's analysis of the density", "program": "our DFT code", "known_error": "In our tests on over 100 crystals, our DFT code's and VASP's mean charges of an element differed by 0.01 e in the median, and by about 0.3 e at most, in perchlorates, where our DFT code's match a calculation with all the electrons."}, "notes": ["A Bader charge is not an oxidation state: in a salt it's usually smaller, and in an alloy it also counts how the atoms share the space.", "Our own script averages the atoms' charges, and gives any maximum of the density on a bond between two like atoms of a non-metal or metalloid to those atoms.", "Electrons between the atoms, as in an electride, count as an atom's unless the density has a maximum there."], "values": {"mean_charges_e": {"Sc": 1.45, "Ga": -1.58, "Al": 0.27}, "mean_basin_volumes_Å3": {"Sc": 12.5, "Ga": 25.4, "Al": 17.2}}, "structure": {"cell": {"a": 9.562, "b": 14.212, "c": 5.468}, "sites": [["Sc", "16b", 0.0745, 0.1983, 0], ["Ga", "16b", 0.0685, 0.1206, 0.5125], ["Al", "8a", 0, 0, 0.1759]], "relaxed_in": "r²SCAN", "starting_structure": "a calculated one, made by putting other elements into a structure from the Materials Project or the Crystallography Open Database and relaxing it with the learned potential PET-OMat"}, "ground_state": {"method": "r²SCAN", "program": "our DFT code", "energy_above_hull_meV_per_atom": 57, "magnetic_order": "none"}, "notes_on_the_results": {"notes": ["The remaining notes are on the crystal's structure and ground state.", "The crystal lies 57 meV per atom above another structure of this formula, one from Alexandria in space group P4/mbm."]}, "run_times": {"this_property": ["Our DFT code, r²SCAN single point with Bader charges (10 atoms, 480 k-points): 49 s on 4 vCPUs (AMD EPYC)."]}}